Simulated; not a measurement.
{"material": "amorphous ZrO₂", "defect": "P in place of Zr", "method": "These results are calculated by density functional theory, in the hybrid HSE06 unless a key names another functional. The film is modelled by 6 periodic cells, with no surface, which were chosen from 12 for a low energy and a wide gap. First the learned potential PET-MAD-S 1.6 quenched them from the melt at about 70 K/ps, with springs to keep hot anions from pairing. r²SCAN then aged each by keeping whichever of over 100 local disturbances lowered it, and r²SCAN+rVV10 relaxed it to zero stress. Plain r²SCAN then relaxed its atoms once more. Each site is a random Zr atom of a cell. The film only relaxes about the defect, and isn't melted or annealed with it, so an impurity that was there during growth may be bonded otherwise. Our plane-wave PAW DFT code relaxed each charge at fixed volume and spin, first in r²SCAN (500 eV) from distorted starts and from the neighbouring charges' structures, and then in HSE06 (450 eV) from the best of those, at Γ. Spin–orbit coupling and zero-point motion are left out. Charged cells have Kumagai and Oba's correction, and vertical levels that of Gake et al., both in our own code, with the film's dielectric constants from perturbation theory in r²SCAN, at Γ in one to three of its cells.", "known_error": "In our tests, mostly on vacancies, H and main-group guests in oxides and nitrides, a site's thermodynamic level in HSE06 moved by 0.05 eV in VASP at the same structures (root mean square), by 0.2 in a cell four times as large, and by 0.2 with 60% more starts, which moved a mean of six sites by 0.1. Most hardly moved, and a few by 1 eV or more. Those starts moved HSE06's vertical levels by 0.4 eV, and formation energies in both HSE06 and r²SCAN by 0.2, apart from two sites in Si₃N₄. Where we compared them, HSE06's gaps of such cells lay from about 1.5 eV under measured ones (SiO₂ and AlN) to about 1 over (Nb₂O₅), so whether a level near an edge is in a real film's gap isn't settled.", "check_against_measurements": "In HSE06, eleven vertical levels in amorphous oxides were 0.9 eV from measured absorption, photoemission and detrapping energies (root mean square), which misses our bar of 0.6, though an absorption also has the attraction that these leave out. The error in a change was 1.2 eV, against 2.1 for predicting none. HSE06's thermodynamic levels in two silicate glasses failed against redox potentials in melts: under 80% of pairs were in order, and changes were worse than predicting none. A melt compensates each charge and these cells don't, and the errors follow the defect's charge, by about 1 eV for each unit.", "definitions": "A level is the Fermi level at which two relaxed charges are equal in energy, whatever barrier lies between them. A vertical level keeps the atoms of its first charge, and has no attraction between electron and hole. Each method's edges are its own highest filled and lowest empty levels of the same cell with nothing added. They can be tail states, and they and the film's own traps can lie on the miscoordinated atoms that a fast quench leaves. U is the level at which a charge gains an electron less that at which it loses one. It is given only at sites where every carrier is on or beside the defect, and the spin on the P changes in both steps with no bond between anions made or broken, so its mean needn't be the difference of the mean levels. A carrier counts as spread if under about half of it lies in a sphere of 15 atoms' volume. So small a cell can't hold a shallow, hydrogen-like state. A state with no unpaired electron is spin-restricted. Each method has its own state of each charge, which is the lowest that it found, except that one with a spread carrier has to be 0.7 eV lower to count, and one with a carrier trapped elsewhere 0.5 eV. Charges that weren't tried can be lower, as the film itself can trap further carriers. A bond is any contact within 0.45 Å of the covalent radii's sum that no third atom bridges at over 80°. Formation energies have the Fermi level at the method's own valence edge, and exchange atoms with black P and ω-Zr. They leave out what the glass itself gained, where undoing the defect shows a gain. If the P held all the change, its formal valence would be the charge plus 4. An atom's spin or share is that in its Voronoi cell.", "charges_tried": ["+1", "0", "−1"], "site": "1 of 6", "place_angstrom": [7.38, -0.11, 5.74], "bonds_of_the_Zr_that_was_there_in_r2scan": "O at 2.03, O at 2.08, O at 2.12, O at 2.17, O at 2.19, O at 2.21, O at 2.27 Å", "the_host_cells_atoms_by_number_of_bonds_in_r2scan": {"O": {"2": 1, "3": 48, "4": 23}, "Zr": {"5": 1, "6": 12, "7": 23}}, "structure_before_relaxing_made_from_the_r2scan_host": {"lattice_angstrom": [[10.781, -0.243, 0.271], [-0.239, 11.402, 0.036], [0.272, 0.034, 10.858]], "positions_angstrom": {"O1": [11.08, 0.84, 10.55], "O2": [0.97, 1.37, 7.25], "O3": [10.12, 6.13, 8.56], "O4": [5.57, 4.63, 1.1], "O5": [1.54, 9.35, 1.35], "O6": [9.0, 8.12, 9.72], "O7": [5.75, 11.24, 7.45], "O8": [2.54, 5.81, 5.42], "O9": [9.94, 6.13, 0.72], "O10": [10.01, 3.56, 1.99], "O11": [0.52, 10.02, 9.43], "O12": [8.1, 4.27, 5.64], "O13": [11.04, 8.69, 3.85], "O14": [5.45, 4.95, 3.89], "O15": [10.36, 9.97, 7.36], "O16": [4.99, 7.62, 0.93], "O17": [-0.52, 7.84, 6.15], "O18": [5.62, 1.86, 1.36], "O19": [8.41, 4.07, 10.84], "O20": [6.07, 11.73, 3.92], "O21": [2.15, 5.17, 8.2], "O22": [10.06, 2.67, 4.63], "O23": [7.68, 6.67, 6.72], "O24": [0.89, 3.88, 10.21], "O25": [4.41, 1.62, 6.08], "O26": [2.54, 5.73, 0.32], "O27": [3.29, 10.88, 4.7], "O28": [9.12, -0.2, 4.6], "O29": [1.23, 0.35, 2.14], "O30": [2.76, -0.11, 10.47], "O31": [3.28, 3.02, 0.6], "O32": [5.83, 7.79, 3.59], "O33": [5.27, 1.02, 9.83], "O34": [-0.43, 5.56, 4.37], "O35": [0.93, 6.89, 2.11], "O36": [8.14, 5.87, 2.97], "O37": [4.39, 6.22, 8.71], "O38": [1.71, 8.08, 8.19], "O39": [9.53, 9.22, 1.45], "O40": [6.79, 6.54, 9.44], "O41": [3.18, 8.34, 5.77], "O42": [7.19, 1.91, 5.92], "O43": [7.02, 2.24, 8.62], "O44": [8.09, 4.61, 8.17], "O45": [1.83, 4.36, 2.76], "O46": [7.95, 9.43, 6.35], "O47": [5.34, 3.95, 9.29], "O48": [3.11, 2.7, 8.68], "O49": [8.62, 0.52, 7.54], "O50": [9.14, 12.41, 2.06], "O51": [3.34, 8.42, 10.37], "O52": [5.46, 3.86, 6.73], "O53": [7.6, 7.27, 0.99], "O54": [1.35, 13.51, 4.16], "O55": [4.26, 8.84, 8.1], "O56": [7.71, 1.47, 0.09], "O57": [8.6, 8.17, 4.15], "O58": [2.2, 3.26, 6.22], "O59": [4.01, -0.4, 2.04], "O60": [6.9, -1.09, 1.78], "O61": [2.76, 11.06, 7.49], "O62": [4.19, 2.66, 3.62], "O63": [8.66, 10.75, 9.94], "O64": [9.89, 2.33, 8.91], "O65": [3.8, 6.16, 2.57], "O66": [6.35, 9.64, 9.93], "O67": [5.17, 6.74, 6.21], "O68": [7.3, 2.79, 3.3], "O69": [0.91, -0.24, 4.74], "O70": [3.38, 8.62, 3.16], "O71": [10.54, 3.9, 6.92], "O72": [5.75, 9.67, 5.21], "Zr73": [6.19, 6.28, 2.16], "Zr74": [4.95, 2.17, 7.93], "Zr75": [7.76, 9.18, 0.33], "Zr76": [7.16, 0.15, 9.12], "Zr77": [3.02, 6.83, 7.28], "Zr78": [8.75, 6.02, 10.06], "Zr79": [9.77, 7.43, 2.54], "Zr80": [0.27, 10.77, 0.55], "Zr81": [10.62, 0.96, 3.77], "Zr82": [2.57, 9.82, 9.11], "Zr83": [2.13, -1.22, 3.24], "Zr84": [5.73, 3.05, 4.8], "Zr85": [5.13, 9.99, 3.16], "Zr86": [10.4, 0.12, 8.64], "Zr87": [6.22, 5.5, 7.68], "Zr88": [3.86, 4.08, 2.33], "Zr89": [1.07, 3.33, 8.03], "Zr90": [9.64, 2.4, 0.26], "Zr91": [5.27, 7.92, 9.79], "Zr92": [3.96, 6.89, 4.46], "Zr93": [7.01, 7.96, 5.35], "Zr94": [8.51, 2.8, 7.26], "Zr95": [2.76, 7.63, 1.37], "Zr96": [10.51, 8.19, 8.39], "Zr97": [3.4, 4.5, 9.7], "Zr98": [1.14, 4.1, 4.72], "Zr99": [0.68, 5.1, 1.08], "Zr100": [4.07, 1.07, 11.47], "Zr101": [4.12, 10.05, 6.43], "Zr102": [8.82, 4.11, 3.72], "Zr103": [6.63, 3.13, 10.69], "Zr104": [2.4, 1.22, 5.74], "Zr105": [7.3, 1.0, 2.21], "Zr106": [9.49, 5.68, 6.56], "Zr107": [9.9, 9.42, 5.4], "P108": [7.38, -0.11, 5.74]}}, "gap_in_hse06_ev": 5.28, "gap_in_r2scan_ev": 4.11, "levels": [{"charges": "+1/0", "above_valence_edge_in_hse06_ev": 4.24, "below_conduction_edge_in_hse06_ev": 1.04, "above_valence_edge_in_r2scan_ev": 3.33}, {"charges": "0/−1", "above_valence_edge_in_hse06_ev": 3.04, "below_conduction_edge_in_hse06_ev": 2.24, "above_valence_edge_in_r2scan_ev": 2.33}, {"charges": "+1/−1", "above_valence_edge_in_hse06_ev": 3.64, "below_conduction_edge_in_hse06_ev": 1.64, "above_valence_edge_in_r2scan_ev": 2.83}], "vertical_levels": [{"from_charge": "0", "to_charge": "+1", "above_valence_edge_in_hse06_ev": 1.62, "below_conduction_edge_in_hse06_ev": 3.66}, {"from_charge": "0", "to_charge": "−1", "above_valence_edge_in_hse06_ev": 4.91, "below_conduction_edge_in_hse06_ev": 0.37}, {"from_charge": "−1", "to_charge": "0", "above_valence_edge_in_hse06_ev": 1.15, "below_conduction_edge_in_hse06_ev": 4.13}], "u_by_charge_in_hse06_ev": {"0": -1.19}, "states_in_hse06": [{"charge": "+1", "unpaired_electrons": 0, "lowest_of_the_charges_tried_at_fermi_levels": "below 3.64 eV", "formation_energy_in_r2scan_ev": 3.67, "correction_included_in_hse06_ev": -0.04, "bonds_of_the_added_P": "O at 1.52, O at 1.53, O at 1.54, O at 1.57 Å", "unpaired_electrons_tried_in_either_method": [0], "starts": {"HSE06": 1, "r²SCAN": 8}, "largest_force_ev_per_angstrom": 0.017, "relaxed_positions_of_atoms_that_moved_over_0.15_angstrom": {"O4": [5.47, 4.74, 0.91], "O7": [5.49, 11.55, 7.92], "O14": [5.8, 4.57, 3.52], "O15": [10.06, 9.88, 7.41], "O18": [5.52, 2.12, 1.54], "O20": [5.76, 11.99, 3.86], "O25": [4.4, 1.38, 6.16], "O28": [9.16, -0.07, 5.08], "O32": [5.97, 7.42, 3.71], "O33": [5.35, 1.31, 10.06], "O34": [-0.35, 5.51, 4.5], "O36": [8.39, 5.96, 3.01], "O40": [6.79, 6.61, 9.3], "O41": [2.85, 8.23, 5.78], "O42": [7.37, 1.49, 5.91], "O46": [7.07, 10.22, 6.25], "O52": [5.66, 3.67, 6.61], "O55": [4.41, 9.07, 8.04], "O57": [8.5, 8.52, 4.4], "O59": [3.85, -0.25, 2.01], "O61": [2.63, 10.9, 7.28], "O62": [4.01, 2.81, 3.86], "O68": [7.52, 2.65, 3.43], "O71": [10.45, 3.87, 7.08], "O72": [5.17, 9.27, 5.02], "Zr76": [7.09, 0.24, 9.37], "Zr77": [2.94, 6.77, 7.17], "Zr82": [2.64, 9.78, 8.98], "Zr84": [5.78, 2.79, 4.66], "Zr85": [4.98, 10.29, 3.21], "Zr92": [3.91, 7.18, 4.48], "Zr93": [6.84, 8.1, 5.36], "Zr98": [1.28, 4.12, 4.65], "Zr100": [3.94, 1.17, 11.45], "Zr101": [4.41, 10.51, 6.48], "Zr107": [10.08, 9.26, 5.41], "P108": [8.06, 0.14, 6.13]}}, {"charge": "0", "unpaired_electrons": 1, "carriers": "on or beside the defect", "formation_energy_in_r2scan_ev": 7.0, "bonds_of_the_added_P": "O at 1.60, O at 1.63, O at 1.67, O at 1.75 Å", "atoms_with_most_spin": [{"atom": "P108", "spin": 0.51}, {"atom": "O46", "spin": 0.15, "from_the_added_atom_angstrom": 1.7, "bonds": "P at 1.75, Zr at 2.10, Zr at 2.27 Å"}, {"atom": "O42", "spin": 0.14, "from_the_added_atom_angstrom": 1.7, "bonds": "P at 1.67, Zr at 2.15, Zr at 2.35 Å"}], "unpaired_electrons_tried_in_either_method": [1], "starts": {"HSE06": 1, "r²SCAN": 17}, "largest_force_ev_per_angstrom": 0.015, "relaxed_positions_of_atoms_that_moved_over_0.15_angstrom": {"O4": [5.48, 4.69, 0.92], "O7": [5.57, 11.38, 7.77], "O14": [5.76, 4.58, 3.56], "O18": [5.55, 2.05, 1.45], "O20": [5.78, 12.05, 3.8], "O22": [10.18, 2.77, 4.53], "O23": [7.61, 6.65, 6.57], "O25": [4.39, 1.38, 6.15], "O28": [9.13, 0.0, 4.94], "O32": [5.91, 7.48, 3.68], "O33": [5.33, 1.2, 9.96], "O36": [8.3, 5.93, 2.93], "O40": [6.81, 6.58, 9.29], "O42": [7.47, 1.61, 5.87], "O46": [7.87, 9.7, 6.29], "O52": [5.65, 3.65, 6.61], "O59": [3.87, -0.26, 2.04], "O61": [2.6, 10.92, 7.4], "O62": [4.05, 2.74, 3.8], "O68": [7.52, 2.68, 3.33], "O72": [5.53, 9.5, 5.08], "Zr84": [5.82, 2.76, 4.65], "Zr85": [5.03, 10.31, 3.24], "Zr92": [3.94, 7.13, 4.49], "Zr101": [4.26, 10.3, 6.48], "P108": [7.96, 0.03, 6.04]}}, {"charge": "−1", "unpaired_electrons": 0, "carriers": "on or beside the defect", "lowest_of_the_charges_tried_at_fermi_levels": "above 3.64 eV", "formation_energy_in_r2scan_ev": 9.33, "correction_included_in_hse06_ev": 0.21, "bonds_of_the_added_P": "O at 1.62, O at 1.64, O at 1.70 Å", "unpaired_electrons_tried_in_either_method": [0, 2], "starts": {"HSE06": 2, "r²SCAN": 18}, "largest_force_ev_per_angstrom": 0.04, "relaxed_positions_of_atoms_that_moved_over_0.15_angstrom": {"O4": [5.47, 4.72, 0.93], "O7": [5.48, 11.53, 7.93], "O14": [5.7, 4.64, 3.59], "O16": [4.96, 7.51, 0.83], "O18": [5.53, 2.1, 1.51], "O20": [5.77, 12.02, 3.83], "O22": [10.18, 2.73, 4.56], "O23": [7.63, 6.55, 6.54], "O25": [4.42, 1.39, 6.15], "O28": [9.03, 0.0, 5.01], "O32": [5.86, 7.54, 3.57], "O33": [5.35, 1.32, 10.04], "O40": [6.81, 6.62, 9.29], "O41": [2.98, 8.26, 5.77], "O42": [7.44, 1.77, 5.89], "O46": [7.96, 9.27, 6.35], "O52": [5.61, 3.7, 6.62], "O55": [4.4, 9.06, 8.05], "O59": [3.89, -0.26, 2.03], "O61": [2.65, 10.93, 7.3], "O62": [4.02, 2.76, 3.82], "O68": [7.47, 2.72, 3.36], "O72": [5.45, 9.41, 5.09], "Zr76": [7.14, 0.25, 9.31], "Zr82": [2.64, 9.81, 8.97], "Zr84": [5.78, 2.82, 4.67], "Zr85": [5.02, 10.25, 3.24], "Zr92": [3.93, 7.12, 4.45], "Zr101": [4.45, 10.51, 6.47], "P108": [7.74, 0.18, 6.02]}}]}